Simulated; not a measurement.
{"formula": "K2RuCl6", "space_group": "C2/m", "property": "lattice thermal conductivity", "of": {"temperature_K": 300}, "method": {"name": "harmonic phonons by finite displacements in r²SCAN+rVV10", "program": "The DFT code for the forces and phonopy 4.13 for the interpolation, with our own scripts for the force constants and sums"}, "notes": ["Wavevectors q are in the reciprocal axes of the conventional cell.", "The remaining notes are on the crystal's structure and ground state.", "Without a U, the gap in r²SCAN+rVV10 of a compound with moments on an open d shell can be several times too narrow.", "r²SCAN+rVV10 can choose the wrong magnetic order, or give one to a crystal that really has none."], "caution": "Some of these results are doubtful; see the notes after them.", "structure": {"cell": {"a": 11.552, "b": 6.974, "c": 11.492, "beta": 104.25}, "sites": [["K", "4i", 0.1192, 0, 0.3707], ["K", "4i", 0.3785, 0, 0.1277], ["Ru", "4i", 0.2512, 0, 0.7492], ["Cl", "4i", 0.1099, 0, 0.8598], ["Cl", "4i", 0.3929, 0, 0.6398], ["Cl", "8j", 0.1411, 0.2623, 0.1239], ["Cl", "8j", 0.1429, 0.2375, 0.623]], "relaxed_in": "r²SCAN+rVV10", "starting_structure": "a calculated one from the Materials Project"}, "values": {"conductivity_W_per_m_K": null}, "ground_state": {"method": "r²SCAN+rVV10", "program": "dft", "energy_above_hull_meV_per_atom": 0, "magnetic_order": "antiferromagnetic"}, "notes_on_the_results": {"notes": ["No conductivity was calculated, since the Boltzmann equation needs every phonon to be real.", "Harmonic force constants are symmetric, but those from this crystal's frozen waves depart from that by up to 0.36 eV/Å², where under 0.01 is usual. So the waves' forces are unsound, perhaps because the electrons didn't keep one state as the atoms moved, and they don't show whether the crystal would distort. None of the spectrum's numbers counts as a value.", "There are imaginary modes at 5 of the 6 wavevectors that were calculated. The lowest calculated mode is 127i cm⁻¹ at the zone-boundary point q = (1, 0, 0). It has 52% of its kinetic energy on Cl and 48% on K, and moves the atoms mostly along b. K moves furthest.", "The remaining notes are on the crystal's structure and ground state.", "The crystal's relaxation began in space group Fm-3m with 9 atoms in the primitive cell, and didn't keep that symmetry.", "The ground state leaves out spin–orbit coupling, which is strong on Ru, and can change or remove the moments, and with them the order and any gap."], "on_the_method": {"known_error": "This calculation's forces are unsound, so the errors that the method had in our tests don't apply to it."}}, "run_times": {"this_property": ["r²SCAN+rVV10 single point, 136 runs (spin-polarised): from 1.8 min (36 atoms, 72 k-points) to 27 min (72 atoms, 36 k-points) on 16 vCPUs (AMD EPYC), summing to 25 h.", "PBEsol+U single point, 2 runs (36 atoms, 12 k-points, spin-polarised): 33 to 44 s each on 4 vCPUs (AMD EPYC).", "PBEsol+U single point (36 atoms, 60 k-points, spin-polarised): 34 s on 16 vCPUs (AMD EPYC).", "PBEsol+U search for the lowest filling of the orbitals (36 atoms, 6 k-points, spin-polarised, light settings): 3.0 min on 4 vCPUs (AMD EPYC).", "PBEsol+U relaxation (36 atoms, 12 k-points, spin-polarised, 7 steps): 36 s on 16 vCPUs (AMD EPYC).", "PBEsol+U single point with band energies, 2 runs (36 atoms, 60 k-points, spin-polarised): 59 s (bands at 50 k-points) and 60 s (bands at 45 k-points) on 16 vCPUs (AMD EPYC).", "PBEsol+U DFPT permittivity and Born charges with their ground state (36 atoms, 36 k-points, 48-point k-mesh for the field's response in a reduced basis, spin-polarised): 10 min on 32 vCPUs (AMD EPYC).", "phonopy, phonon spectrum and thermal properties from given force constants (18 atoms): 4 s on 4 vCPUs (AMD EPYC).", "phonopy, phonon density of states from given force constants (18 atoms): 2 s on 4 vCPUs (AMD EPYC).", "Together these used 403 vCPU-hours."]}}